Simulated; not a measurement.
{"formula": "RbK2PuI8", "space_group": "P-1", "property": "electric field gradients and quadrupole couplings", "method": {"name": "r²SCAN+U (U = 1 eV on Pu)", "program": "dft", "known_error": "In our tests on 74 crystals, none a known magnet or with a U, 83 quadrupole couplings lay typically 10% from the measured ones, but small ones can be far off, and in four salts with nearly degenerate d orbitals Fe's Mössbauer splittings were mostly 1.6 to 3 times too large."}, "notes": ["The gradients are for atoms at rest. Vzz is the tensor's principal value of largest size. A coupling is the size of eQVzz/h, for the isotope's tabulated quadrupole moment Q (Stone, IAEA, INDC(NDS)-0833, 2021). A site's number counts its element's sites in the structure's order.", "Spin–orbit coupling is left out, which can move the gradients at and beside Pu and I. In our tests it moved some heavy elements' by next to nothing, and Bi's in Bi₂Se₃ by over half.", "The gradients are those of the magnetic state, whose order, uneven filling of the orbitals or slight distortion can give a site a gradient or an asymmetry that the structure's symmetry forbids. Where it makes a site's atoms differ, the largest is given. An NQR line leaves out the hyperfine field of that order, which would split it.", "The remaining notes are on the crystal's structure and ground state.", "r²SCAN+U can choose the wrong magnetic order, or give one to a crystal that really has none."], "caution": "Some of these results are doubtful; see the notes after them.", "values": {"sites": {"Rb": {"Vzz_1e21_V_per_m2": 1.83, "asymmetry": 0.83, "isotope": "87Rb", "quadrupole_coupling_size_MHz": 5.9, "highest_NQR_line_MHz": 3.27}, "K": {"Vzz_1e21_V_per_m2": -0.5, "asymmetry": 0.86, "isotope": "39K", "quadrupole_coupling_size_MHz": 0.726, "highest_NQR_line_MHz": 0.405}, "Pu": {"Vzz_1e21_V_per_m2": null}, "I1": {"Vzz_1e21_V_per_m2": 16.4, "asymmetry": 0.36, "Vzz_axis": "towards a neighbouring Pu", "isotope": "127I", "quadrupole_coupling_size_MHz": 274, "highest_NQR_line_MHz": 80.1}, "I2": {"Vzz_1e21_V_per_m2": 15.5, "asymmetry": 0.56, "Vzz_axis": "towards a neighbouring Pu", "isotope": "127I", "quadrupole_coupling_size_MHz": 258, "highest_NQR_line_MHz": 73.4}, "I3": {"Vzz_1e21_V_per_m2": 97.4, "asymmetry": 0.04, "Vzz_axis": "along a (towards a neighbouring I)", "isotope": "127I", "quadrupole_coupling_size_MHz": 1621, "highest_NQR_line_MHz": 486}, "I4": {"Vzz_1e21_V_per_m2": 19.1, "asymmetry": 0.15, "Vzz_axis": "towards a neighbouring Pu", "isotope": "127I", "quadrupole_coupling_size_MHz": 317, "highest_NQR_line_MHz": 94.8}}}, "structure": {"cell": {"a": 6.488, "b": 8.319, "c": 10.265, "alpha": 89.64, "beta": 72.1, "gamma": 88.04}, "sites": [["Rb", "1a", 0, 0, 0], ["K", "2i", 0.3566, 0.5276, 0.3247], ["Pu", "1f", 0.5, 0, 0.5], ["I", "2i", 0.1774, 0.2732, 0.6207], ["I", "2i", 0.1823, 0.7554, 0.6507], ["I", "2i", 0.2469, 0.4993, 0.0032], ["I", "2i", 0.4006, 0.9718, 0.2294]], "relaxed_in": "r²SCAN+U (U = 1 eV on Pu)", "starting_structure": "a calculated one from the Alexandria database"}, "ground_state": {"method": "r²SCAN+U", "program": "dft", "energy_above_hull_meV_per_atom": 58, "magnetic_order": "antiferromagnetic", "kind_of_order_is_decided_in_this_method": false}, "notes_on_the_results": {"notes": ["In 10²¹ V/m², Vzz comes out as +14.3 (asymmetry 0.64) at Pu. That isn't given as a value, since the f shell may be partly filled, and this calculation can't be relied on for which of its orbitals are filled.", "By Löwdin's projections, I1's p orbital along the axis of Vzz holds 1.71 electrons, and the two across it 1.85 each on average; I3's p orbital along the axis of Vzz holds 1.35 electrons, and the two across it 1.96 each on average; I4's p orbital along the axis of Vzz holds 1.70 electrons, and the two across it 1.85 each on average. These counts move charge from anions to cations, so they compare only between sites with like neighbours, and to about 0.03 electron. In our tests such counts followed large changes of a gradient, but not always those of about 10%.", "At Rb and K, a coarser mesh of k-points may change the gradient by up to a quarter, or by 0.04 × 10²¹ V/m² where it is small.", "Where the asymmetry is near 1, Vzz's sign and axis say little.", "The remaining notes are on the crystal's structure and ground state.", "The ground state's moments on plutonium are the spins alone, without the orbital moments that spin–orbit coupling brings. The real moments on plutonium, and their order, may be quite different, or they may vanish.", "The magnetic order is undecided, since the lowest states are too close to rank with confidence.", "The electrons with a U may settle in several states, and this is the lowest that a search found in this cell.", "The crystal comes out as a metal with its U, which suits insulators: a U favours moments, and an order of charges or orbitals that would open a gap can be missed."]}, "run_times": {"this_property": ["r²SCAN+U single point with electric field gradients (24 atoms, 210 k-points, spin-polarised): 21 min on 32 vCPUs (Intel Xeon).", "r²SCAN+U single point with electric field gradients (24 atoms, 112 k-points, spin-polarised): 31 min on 16 vCPUs (Intel Xeon).", "r²SCAN+U single point (24 atoms, 112 k-points, spin-polarised): 11 min on 32 vCPUs (Intel Xeon).", "Together these used 26 vCPU-hours."]}}